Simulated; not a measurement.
{"formula": "C15H11N3O3", "space_group": "P-1", "property": "Bader charges", "method": {"name": "r²SCAN+rVV10, with Bader's analysis of the density", "program": "our DFT code", "known_error": "In our tests on over 100 crystals, our DFT code's and VASP's mean charges of an element differed by 0.01 e in the median, and by about 0.3 e at most, in perchlorates, where our DFT code's match a calculation with all the electrons."}, "notes": ["Sites are numbered by element in the order of the structure's list, and are given only where an element's atoms differ by 0.05 e or more.", "A Bader charge is not an oxidation state: in a salt it's usually smaller, and in an alloy it also counts how the atoms share the space.", "Our own script averages the atoms' charges, and gives any maximum of the density on a bond between two like atoms of a non-metal or metalloid to those atoms."], "caution": "The crystal's structure or ground state is in some doubt; see the notes after the results.", "values": {"mean_charges_e": {"C": 0.17, "H": 0.08, "O": -0.74, "N": -0.4}, "charges_of_unlike_sites_e": {"C1": -0.01, "C2": -0.02, "C3": -0.06, "C4": 0.48, "C5": 1.02, "C6": -0.03, "C7": -0.03, "C8": -0.01, "C9": 0.01, "C10": 0.0, "C11": 0.33, "C12": -0.04, "C13": 0.02, "C14": 0.83, "C15": 0.01, "H1": 0.13, "H2": 0.07, "H3": 0.07, "H4": 0.03, "H5": 0.09, "H6": 0.05, "H7": 0.11, "H8": 0.13, "H9": 0.08, "H10": 0.05, "H11": 0.11, "O1": -1.2, "O2": -0.51, "O3": -0.51, "N1": -0.62, "N2": -0.84, "N3": 0.27}, "mean_basin_volumes_Å3": {"C": 9.9, "H": 6.4, "O": 16.7, "N": 10.5}}, "structure": {"cell": {"a": 7.335, "b": 8.144, "c": 11.7, "alpha": 91.83, "beta": 107.41, "gamma": 113.01}, "sites": [["C", "2i", 0.0772, 0.3084, 0.4927], ["C", "2i", 0.1426, 0.3332, 0.6175], ["C", "2i", 0.1766, 0.0244, 0.8705], ["C", "2i", 0.1842, 0.4515, 0.4402], ["C", "2i", 0.2289, 0.0081, 0.0025], ["C", "2i", 0.2447, 0.7099, 0.9575], ["C", "2i", 0.2466, 0.8401, 0.0394], ["C", "2i", 0.2558, 0.5529, 0.9945], ["C", "2i", 0.2629, 0.813, 0.1588], ["C", "2i", 0.2682, 0.5235, 0.112], ["C", "2i", 0.2751, 0.6557, 0.1935], ["C", "2i", 0.3096, 0.4956, 0.6891], ["C", "2i", 0.352, 0.6151, 0.5121], ["C", "2i", 0.4129, 0.7179, 0.4252], ["C", "2i", 0.4166, 0.6376, 0.6392], ["H", "2i", 0.0518, 0.8147, 0.5629], ["H", "2i", 0.0421, 0.9034, 0.8134], ["H", "2i", 0.0635, 0.2256, 0.6611], ["H", "2i", 0.143, 0.1427, 0.8579], ["H", "2i", 0.2308, 0.7294, 0.8647], ["H", "2i", 0.2509, 0.4493, 0.9318], ["H", "2i", 0.2648, 0.9143, 0.222], ["H", "2i", 0.271, 0.3989, 0.1397], ["H", "2i", 0.31, 0.0413, 0.8408], ["H", "2i", 0.3563, 0.5098, 0.7871], ["H", "2i", 0.4563, 0.2396, 0.304], ["O", "2i", 0.2567, 0.1293, 0.0792], ["O", "2i", 0.3077, 0.0459, 0.447], ["O", "2i", 0.3607, 0.0567, 0.6412], ["N", "2i", 0.1454, 0.4559, 0.3201], ["N", "2i", 0.2828, 0.617, 0.3126], ["N", "2i", 0.41, 0.1185, 0.5545]], "relaxed_in": "r²SCAN+rVV10", "starting_structure": "a measured one from the Crystallography Open Database"}, "ground_state": {"method": "r²SCAN+rVV10", "program": "our DFT code", "energy_above_hull_meV_per_atom": 355, "magnetic_order": "none"}, "notes_on_the_results": {"notes": ["The remaining notes are on the crystal's structure and ground state.", "Its volume ends 7% smaller and its cell's a ends 6% shorter than in the measured structure from which it began. The calculation leaves out thermal and zero-point expansion.", "In our tests on crystals of molecules, so narrow a gap in r²SCAN+rVV10 was typically 25 to 40% narrower than HSE06's, which may itself be too narrow."]}, "run_times": {"this_property": ["Our DFT code, r²SCAN+rVV10 single point with Bader charges (64 atoms, 75 k-points): 29 s on 16 vCPUs (AMD EPYC)."]}}